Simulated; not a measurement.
{"formula": "Rb2Pd2NpTe4", "space_group": "C2/m", "property": "band gap", "method": {"name": "HSE06, without phonons or spin–orbit coupling", "program": "dft", "known_error": "In our tests HSE06 left no gap in two magnets that are measured to have one of about 1 eV or more."}, "notes": ["The calculation keeps the crystal's symmetry, so it could miss a gap that needs orbitals or charges to order, or atoms to pair.", "Spin–orbit coupling, which is left out, can open a gap in a partly filled 4d or 5d shell.", "The remaining notes are on the crystal's structure and ground state.", "A partly filled 5f shell has several states in r²SCAN, and a calculation can end in one that is up to 0.1 eV per atom above the lowest, with another gap and another ranking of the magnetic orders. In our tests, r²SCAN's volumes for metals with moments on uranium, plutonium or americium ran from 6% too small to 15% too large.", "The ground state's moments on neptunium are the spins alone, without the orbital moments that spin–orbit coupling brings. The real moments on neptunium, and their order, may be quite different, and in many such metals they vanish.", "DFT can miss strong correlation in the 5f bands of neptunium, so the real states at the Fermi level may be quite different.", "r²SCAN+rVV10 can give a metal moments that are too large, or that the real one lacks, and can choose the wrong order."], "structure": {"cell": {"a": 15.813, "b": 4.349, "c": 8.655, "beta": 108.26}, "sites": [["Rb", "4i", 0.1336, 0, 0.5626], ["Pd", "4i", 0.3172, 0, 0.0089], ["Np", "2a", 0, 0, 0], ["Te", "4i", 0.2006, 0, 0.177], ["Te", "4i", 0.4841, 0, 0.2413]], "relaxed_in": "r²SCAN+rVV10", "starting_structure": "a calculated one from the Alexandria database"}, "values": {"band_gap_eV": 0.0}, "ground_state": {"method": "r²SCAN+rVV10", "program": "dft", "energy_above_hull_meV_per_atom": 79, "band_gap_eV": 0.0, "band_gap_with_spin_orbit_eV": 0.0, "magnetic_order": "antiferromagnetic"}, "run_times": {"this_property": ["HSE06 single point with band energies, with its SCF unconverged, 2 runs (18 atoms, 36 k-points, bands at 11 k-points, spin-polarised): 5.9 to 9.8 min each on 32 vCPUs (Intel Xeon).", "PBEsol+U single point, 3 runs (18 atoms, 12 k-points, spin-polarised): 73 s to 15 min each on 4 vCPUs (Intel Xeon), summing to 19 min.", "PBEsol+U search for the lowest filling of the orbitals (18 atoms, 12 k-points, spin-polarised, light settings): 7.5 min on 4 vCPUs (Intel Xeon).", "HSE06 single point with band energies (18 atoms, 36 k-points, bands at 11 k-points, spin-polarised): 29 min on 32 vCPUs (Intel Xeon).", "Together these used 26 vCPU-hours."]}}